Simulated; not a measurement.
{"material": "amorphous Nb₅₁Ti₄₉ oxide", "nominal_atomic_percent": {"Nb": 15.67, "O": 69.28, "Ti": 15.05}, "how_its_cells_were_made": "The learned potential PET-MAD-S 1.6 cooled 6 melts of about 102 atoms (starting temperature 3200 to 3800 K) at 71 to 83 K/ps, with its pressure corrected to DFT's, to 45% of their starting temperature, and then to 300 K in a few ps. VASP, in r²SCAN+rVV10 without spin, then relaxed each glass's atoms and volume at 0 K. Springs kept the hot anions from pairing. So fast a quench leaves more disorder than a real glass has, and the composition may really crystallise or unmix.", "cell": "Number 5 of 6. One cell's values scatter about the glass's.", "atoms_in_the_cell": {"Nb": 16, "O": 70, "Ti": 15}, "structure": {"method": "A learned potential's quench, last relaxed in r²SCAN+rVV10 by our DFT code.", "cubic_cell_side_angstrom": 10.867, "positions_angstrom": {"Nb": [[1.31, 6.2, 8.45], [8.12, 5.37, 3.71], [5.04, 8.77, 7.26], [3.56, 1.42, 2.96], [9.33, 10.74, 10.06], [7.02, 1.0, 7.59], [0.22, 2.97, 9.78], [8.45, 9.88, 5.13], [4.89, 8.75, 0.0], [7.32, 1.5, 2.48], [2.03, 9.25, 2.18], [7.77, 8.99, 1.79], [4.82, 2.93, 8.77], [10.06, 7.33, 0.3], [2.89, 0.62, 10.57], [4.29, 5.47, 6.74]], "O": [[6.77, 2.83, 8.64], [5.5, 4.32, 5.75], [7.7, 0.46, 9.3], [10.47, 3.82, 4.4], [4.38, 10.53, 0.46], [6.77, 5.16, 10.56], [0.86, 6.54, 4.74], [1.7, 4.46, 3.07], [1.59, 9.1, 4.24], [0.71, 5.14, 7.04], [3.3, 1.93, 1.23], [3.52, 3.62, 7.5], [3.36, 10.36, 3.19], [7.86, 0.7, 4.27], [8.53, 4.75, 1.95], [8.34, 10.79, 6.83], [2.15, 10.19, 9.36], [7.98, 0.06, 1.38], [6.07, 8.75, 2.63], [1.81, 2.87, 5.77], [1.62, 10.63, 1.02], [4.42, 8.9, 9.09], [5.65, 5.05, 8.11], [8.09, 5.31, 7.81], [8.43, 7.3, 1.55], [7.47, 3.16, 3.6], [1.6, 1.55, 3.31], [4.32, 3.86, 10.3], [1.19, 4.71, 9.91], [9.43, 3.85, 10.1], [5.8, 10.43, 7.26], [6.47, 7.72, 8.14], [9.56, 9.23, 0.36], [0.61, 3.19, 1.09], [4.59, 9.25, 5.16], [3.95, 3.11, 3.9], [10.81, 2.44, 8.01], [5.02, 7.07, 6.13], [1.4, 10.86, 6.54], [4.92, 6.84, 10.73], [1.92, 2.07, 9.82], [8.98, 9.25, 3.3], [3.07, 5.05, 5.28], [7.21, 2.56, 0.88], [10.4, 10.17, 8.68], [5.53, 1.15, 2.75], [10.24, 1.33, 10.6], [9.54, 2.0, 2.83], [4.35, 1.25, 9.3], [0.4, 8.22, 2.21], [0.85, 7.83, 7.63], [10.78, 5.86, 1.33], [7.06, 8.75, 5.3], [3.26, 8.31, 1.24], [0.73, 7.28, 10.09], [6.64, 6.39, 3.95], [3.54, 0.97, 5.21], [10.08, 8.95, 5.54], [3.05, 9.14, 6.97], [5.31, 2.03, 6.86], [10.17, 1.38, 5.37], [4.06, 6.83, 3.57], [5.26, 4.73, 2.26], [9.39, 6.64, 3.96], [8.85, 6.81, 9.85], [3.12, 6.3, 8.15], [8.27, 4.49, 5.44], [7.89, 2.38, 6.47], [3.13, 5.46, 1.31], [6.74, 8.93, 0.04]], "Ti": [[1.36, 4.87, 1.17], [1.09, 4.86, 5.17], [7.06, 4.08, 6.92], [0.31, 2.72, 2.91], [3.68, 5.07, 3.16], [4.91, 5.18, 0.53], [8.05, 4.05, 0.38], [7.21, 6.3, 9.0], [3.85, 2.69, 5.76], [0.64, 1.68, 6.46], [10.72, 7.99, 4.11], [1.27, 9.59, 7.92], [2.9, 10.03, 5.24], [8.84, 2.63, 4.77], [5.46, 7.85, 4.16]]}}, "density": {"method": "The volume that VASP's r²SCAN+rVV10 gave after the learned potential's quench.", "known_error": "It was 4% from the measured density (root mean square) in 45 oxide glasses and dense films.", "g_per_cm3": 4.3}, "thermal_conductivity": {"method": "Calculated by the harmonic theory of Allen and Feldman, in r²SCAN+rVV10 without spin, by our plane-wave PAW DFT code. That relaxed the cell's atoms again at its volume, to 0.003 eV/Å, and found its force constants by perturbation theory, at 500 eV and Γ. They were interpolated to 4×4×4 wavevectors, with the long-ranged forces of the Born charges. A mode's diffusivity sums its couplings to the others by the heat flux, and we gave that sum's delta function a Gaussian's standard deviation of 1.2 meV, which is four spacings of the lower half of the modes. The modes have Bose–Einstein statistics, and the structure is frozen at every temperature. Anharmonicity, the long free paths of sound waves, any electrons' heat and a film's interfaces are left out.", "known_error": "It usually reads low, and it failed its check on films. For about 55 bulk oxide glasses at room temperature, it gave a median 0.8 of the measured value, and 0.65 to 1.1 for eight in ten. About a quarter of those were measured as diffusivities, which we multiplied by our own heat capacities. For 19 oxide and nitride films the median was 0.8 too, but that range was 0.5 to 1.6, and it predicted the changes between one laboratory's films no better than assuming none. In–Zn and In–Ga–Zn oxides read 0.45 to 0.75, and no oxide of Hf or Zr could be checked. Other temperatures are nearly unchecked, and the cold values can be much lower still, as Si₃N₄'s was at 100 K.", "at_300_k_w_per_m_k": 0.978, "along_x_y_and_z_at_300_k_w_per_m_k": [0.927, 1.08, 0.921], "by_temperature_w_per_m_k": {"100 K": 0.469, "150 K": 0.665, "200 K": 0.804, "250 K": 0.905, "300 K": 0.978, "400 K": 1.07, "500 K": 1.13, "600 K": 1.16}}, "dielectric_response": {"method": "Perturbation theory in r²SCAN+rVV10 by our DFT code, on a shifted 2×2×2 mesh, with the ions' part from the harmonic modes at Γ. One soft mode can dominate that part in a cell.", "known_error": "These weren't themselves checked against measurements. In 356 oxide cells both constants were a median 2% above those of a method in VASP, whose static constant erred by about 25% against measured oxides. That one was 1.6 to 1.8 times too high for five of nine films with much La or Zr, and only 0.4 to 0.6 of the four highest measured constants, those of Nb₂O₅, SrTa₂O₆, LaLuO₃ and a bismuth borate.", "electronic_dielectric_constant": 5.22, "static_dielectric_constant": 31.2, "mean_born_charges_e": {"Nb": 6.66, "O": -2.67, "Ti": 5.35}}, "run_times": ["r²SCAN+rVV10 relaxation, perturbation theory with a field and Allen–Feldman sums in our DFT code (101 atoms): 591 s on 16 vCPUs (AMD EPYC)."]}